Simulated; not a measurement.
{"formula": "TiGa2", "space_group": "Cmmm", "property": "Bader charges", "method": {"name": "r²SCAN, with Bader's analysis of the density", "program": "our DFT code", "known_error": "In our tests on over 100 crystals, our DFT code's and VASP's mean charges of an element differed by 0.01 e in the median, and by about 0.3 e at most, in perchlorates, where our DFT code's match a calculation with all the electrons."}, "notes": ["Sites are numbered by element in the order of the structure's list, and are given only where an element's atoms differ by 0.05 e or more.", "A Bader charge is not an oxidation state: in a salt it's usually smaller, and in an alloy it also counts how the atoms share the space.", "Our own script averages the atoms' charges, and gives any maximum of the density on a bond between two like atoms of a non-metal or metalloid to those atoms.", "Electrons between the atoms, as in an electride, count as an atom's unless the density has a maximum there."], "values": {"mean_charges_e": {"Ti": 1.14, "Ga": -0.57}, "charges_of_unlike_sites_e": {"Ga1": -0.47, "Ga2": -0.48, "Ga3": -0.66}, "mean_basin_volumes_Å3": {"Ti": 11.4, "Ga": 17.5}}, "structure": {"cell": {"a": 3.851, "b": 12.133, "c": 3.961}, "sites": [["Ti", "4i", 0, 0.3479, 0], ["Ga", "2a", 0, 0, 0], ["Ga", "2c", 0.5, 0, 0.5], ["Ga", "4j", 0, 0.1773, 0.5]], "relaxed_in": "r²SCAN", "starting_structure": "a calculated one from the Alexandria database"}, "ground_state": {"method": "r²SCAN", "program": "our DFT code", "energy_above_hull_meV_per_atom": 0, "magnetic_order": "none"}, "run_times": {"this_property": ["Our DFT code, r²SCAN single point with Bader charges (6 atoms, 972 k-points): 19 s on 4 vCPUs (AMD EPYC)."]}}